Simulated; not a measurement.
{"what": "The passage of one Ir atom through graphene with a six-atom hole (one ring) whose 6 rim atoms are replaced by N.", "series": ["Metals through graphene with a six-atom hole (one ring) whose 6 rim atoms are replaced by N (the metal changes)", "Ir through openings in graphene (the opening changes)"], "method": "Plane-wave PAW DFT in our DFT code, with a smooth cutoff about 570 eV, Gaussian smearing of 0.05 eV, a dipole correction and a search for lower electronic states at each minimum and top. Structures, and every value that names no other method, are from r²SCAN+rVV10 on a shifted 2×2 k-mesh, at its own lattice constant. The values of HSE06+rVV10, rev-vdW-DF2, RPBE are single points at those structures, and not their own minima or saddles. HSE06's rVV10 has our DFT code's own fitted damping. RPBE has no dispersion. Each value under energies includes the change that r²SCAN+rVV10 gave on a shifted 4×4 k-mesh. The periodic cell is neutral, with one guest, and the sheet free-standing, with no substrate, metal film or field. Energies are static, with no zero-point or thermal terms, and with collinear spin and no spin–orbit coupling.", "search": "The learned potential PET-MAD-S 1.6 proposed the structures: it dropped the atom on up to ten spots of each face (or of one, where they're alike) and put it at 16 random places in the sheet, all within 3.4 Å of the defect's middle. The minima and tops given here were then relaxed in r²SCAN+rVV10, with every atom free and the cell fixed, the tops by a climbing elastic band. The atom was also dropped into the widest channel in r²SCAN+rVV10 itself. The path is the lowest over all those hops, which may be joined through copies by symmetry. Hops that looked far lower than the highest weren't climbed. No path was tried on which the atom stays behind in place of one of the sheet's, so a lower route may exist.", "lab_check": "The barriers are unchecked, as we found no measured one for a metal's passage through a known opening. Against related measurements, mostly on supported sheets or bulk crystals, r²SCAN+rVV10 missed two of our marks. Taking a top under the free atom's energy plus 0.3 eV as passable, it gave 4 of 5 reported outcomes (3 of them inferred with DFT's help), but not the only one that was blocked, Au at bilayer silica. For K on graphene it gave a binding 46% (0.46 eV) stronger, and a height just over 7% lower, than those on graphite, against marks of 25% and 7%. It met our marks on 6 bond lengths in graphene's holes (1.2% off on average; 4 are EXAFS fits of N-doped carbon powders) and on adatoms' sites and magnetism (5 of 6 right, but not Co's site).", "known_errors": "The search can miss a lower path or minimum. A second one, with other random starts and twice the effort, moved 5 of 58 random cases' barriers by over 0.1 eV: one down by 0.4 eV (53%), and four up by 8 to 14%. Another learned potential led DFT to a barrier over 0.1 eV lower in 2 of 27 (by 4 to 5%), and to such a deeper minimum in 1 of 28 (by 7% of its binding). Cells about twice as large moved 10 barriers by 0.05 eV on average (1.5% of their mean, but 45% of the smallest), and their binding energies by up to 7%, though the cases that depend most on the k-mesh weren't among them. In 4 cases VASP, on the same structures, differed by up to 0.02 eV in the barrier (at most 8%) and up to 0.13 eV in the binding energy (29% of that one).", "definitions": "A minimum counts if the guest has pulled none of the sheet's atoms from its place and lies within 4.2 Å of the defect's axis, or else only where no other was found. A landing is the lowest such one that an atom dropped from that side relaxed into, which can lie within the sheet, or at which the proposed paths stopped at over 0.5 Å from the middle on that side, if the way from there has the same top. A barrier is the path's top over that landing, so it leaves out the energy to get away again afterwards. The binding energy is the free atom's and the empty sheet's, less that of the deepest minimum that counts, which needn't lie on the path. A height is over the sheet's middle plane, as that lies about the atom. The solid metal is fcc Ir.", "empty_sheet": {"cell": "C60N6", "unstrained_lattice_constant_A": 2.455, "faces_are_alike": true, "widest_straight_channel_radius_to_the_nuclei_A": 2.84, "buckling_A": 0.01, "cell_moment_muB": {"r²SCAN+rVV10": 0.0, "HSE06+rVV10": 0.0, "rev-vdW-DF2": 0.0, "RPBE": 0.0}, "work_function_of_the_upper_face_eV": 4.77, "about": "This is the lowest form that was found from starts near the plain cut. One whose atoms have hopped to other sites could be lower.", "largest_move_as_the_opening_relaxed_A": 0.07}, "free_atom_moment_muB": {"r²SCAN+rVV10": 3.0, "HSE06+rVV10": 3.0, "rev-vdW-DF2": 3.0, "RPBE": 3.0}, "outcome": "From above the atom relaxes as far as it does from below, so no barrier was found on the way in. What holds it back is the depth of its minimum. In r²SCAN+rVV10 the opening holds the atom 3.9 eV more tightly than the perfect sheet does, so getting away costs more than passing.", "energies": {"barrier_from_above_eV": {"r²SCAN+rVV10": 0.0}, "binding_energy_eV": {"r²SCAN+rVV10": 5.11, "HSE06+rVV10": 4.73, "rev-vdW-DF2": 5.49, "RPBE": 4.43}, "deepest_minimum_over_the_solid_metal_eV": {"r²SCAN+rVV10": 2.48}, "deepest_minimum_over_an_adatom_on_the_perfect_sheet_eV": {"r²SCAN+rVV10": -3.91, "HSE06+rVV10": -3.56, "rev-vdW-DF2": -3.98, "RPBE": -3.78}}, "agreement": {"binding_energy": "The 4 functionals span 1.06 eV (21% of r²SCAN+rVV10's value), and agree on the sign."}, "landing_from_above": {"height_A": 0.0, "nearest_neighbours_A": {"N": [1.95, 1.97]}, "guest_hirshfeld_moment_muB": 0.0, "guest_bader_charge_e": 0.69, "largest_move_of_a_sheet_atom_A": 0.08, "cell_moment_muB": {"r²SCAN+rVV10": 0.0, "HSE06+rVV10": 1.0, "rev-vdW-DF2": 0.0, "RPBE": 0.0}, "about_the_moments": "On so coarse a k-mesh a hybrid can give a sheet with little or no gap a false moment.", "work_function_of_the_upper_face_eV": 4.11}, "structures": {"about": "Cartesian positions in Å, from r²SCAN+rVV10, of the guest and of 24 of the sheet's atoms about its way.", "cell": [[14.728, 0.0, 0.0], [-7.364, 12.755, 0.0], [0.0, 0.0, 14.0]], "empty": ["C -1.16 3.50 0.00", "N 0.00 2.84 0.00", "C -1.22 4.94 0.00", "C 2.45 -2.76 0.00", "N 2.46 -1.42 0.00", "N 2.46 1.42 -0.01", "C 3.62 0.74 -0.01", "C 1.16 3.50 -0.01", "C 2.45 2.76 -0.01", "C 3.62 -0.74 -0.01", "C -3.67 -3.53 0.00", "C -4.89 -1.41 0.00", "C -4.89 1.41 0.00", "C -3.62 0.74 0.01", "C -1.22 -4.94 0.01", "C -2.45 -2.76 0.01", "C -1.16 -3.50 0.01", "C -3.62 -0.74 0.01", "N -2.46 -1.42 0.01", "N -2.46 1.42 0.00", "C -3.66 3.53 0.00", "C -2.45 2.76 0.00", "N 0.00 -2.84 0.00", "C 1.16 -3.50 0.00"], "landing_from_above": ["Ir -1.02 0.01 0.00", "C -1.16 3.47 0.00", "N 0.00 2.79 0.00", "C -1.22 4.91 0.00", "C 2.46 -2.75 0.00", "N 2.46 -1.42 0.00", "N 2.46 1.42 0.00", "C 3.62 0.74 0.00", "C 1.17 3.48 0.00", "C 2.46 2.76 0.00", "C 3.62 -0.74 0.00", "C -3.65 -3.50 0.00", "C -4.91 -1.41 0.00", "C -4.91 1.41 0.00", "C -3.68 0.71 0.00", "C -1.22 -4.91 0.00", "C -2.42 -2.74 0.00", "C -1.17 -3.47 0.00", "C -3.68 -0.71 0.00", "N -2.45 -1.34 0.00", "N -2.45 1.34 0.00", "C -3.65 3.50 0.00", "C -2.42 2.73 0.00", "N 0.00 -2.79 0.00", "C 1.17 -3.47 0.00"]}, "run_times": ["relaxation with r²SCAN+rVV10 in our DFT code (2 atoms): 4 s on 8 vCPUs (AMD EPYC).", "starting structures, relaxed by the learned potential PET-MAD-S 1.6 (66 atoms): 56 s on 4 vCPUs (AMD EPYC).", "r²SCAN+rVV10 relaxations in our DFT code, with searches for lower electronic states, 7 runs (66 to 67 atoms): 69 to 609 s each on 16 vCPUs (AMD EPYC).", "a search for resting places and paths, by the learned potential PET-MAD-S 1.6 (67 atoms): 161 s on 8 vCPUs (AMD EPYC).", "single points in our DFT code, with searches for lower electronic states, by r²SCAN+rVV10, rev-vdW-DF2, RPBE, 3 runs (1 to 67 atoms): 139 to 567 s each on 16 vCPUs (AMD EPYC).", "HSE06+rVV10 single point in our DFT code, started from r²SCAN+rVV10's, with searches for lower electronic states, 3 runs (1 to 67 atoms): 27 to 88 s each on one H200.", "r²SCAN+rVV10 relaxation of the solid metal in our DFT code (1 atoms): 9 s on 8 vCPUs (AMD EPYC)."]}